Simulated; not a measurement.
{"formula": "Ge4Se3S", "space_group": "P-1", "property": "a dopant's or impurity's charge states, levels and formation energy", "of": {"defect": "Ce on Ge's site", "site": ["Ge", "2i", 0.2437, 0.8702, 0.3798]}, "series": ["Guests on Ge's site in Ge4Se3S (P-1)", "Ce on Ge's site in different crystals"], "results": {"r²SCAN+rVV10": {"method": {"name": "r²SCAN+rVV10 supercell at one k-point, searched from several starting structures in PBEsol, corrected for its size, and set against HSE06's band edges, with the energies of the states that are stable or nearly so from a larger supercell of 144 atoms at four k-points", "program": "VASP 6.6.1 for the supercells and the alignment of the band edges, and our DFT code for the host's permittivities, gap in HSE06 and competing phases, with our own scripts for the search, the relaxations and the size correction", "known_error": "Levels of a 4f shell weren't checked against measurement. In r²SCAN, Eu's lay 1.1 and 2.9 eV nearer the valence band, in two crystals, than an empirical model of spectra puts them. Formation energies were checked only for 8 interstitial 3d metals in Si, and were 0.43 eV (16%) from measured ones on average, and mostly too low.", "formation_energies": "They are VASP's, all lowered by 0.03 eV, which is our DFT code's difference from it on single points at a charge of +1, each with its own elements. That is because VASP's PAW files here are lighter."}, "values": {"host_band_gap_in_HSE06_eV": 1.46, "stable_charges": [1, 0], "further_charges_may_be_stable": true, "transition_levels": [{"charges": "+1/0", "above_valence_band_eV": null, "below_conduction_band_eV": null}], "formation_energy_with_fermi_level_at_valence_band_top_eV": {"+2": -4.59, "+1": -4.8, "0": null}, "formation_energy_with_fermi_level_in_mid_gap_eV": -4.08, "growth_for_these_energies": {"chemical_potentials_from_elements_at_0_K_eV": {"Ce": 0.0, "Ge": 0.0}}, "unpaired_electrons": {"+1": 1}}, "bader_charges": {"method": "Bader's partition of r²SCAN+rVV10's density in our DFT code, on VASP's structures and spins, in units of e. They are usually much smaller than formal charges.", "by_the_cell's_charge": {"+1": {"guest": 1.79, "atom_that_it_replaces": 0.75, "nearest_neighbours": [{"element": "Ge", "count": 2, "mean_charge": 0.66, "in_the_perfect_crystal": 0.74}, {"element": "Se", "count": 4, "mean_charge": -0.77, "in_the_perfect_crystal": -0.68}, {"element": "S", "count": 3, "mean_charge": -0.93, "in_the_perfect_crystal": -0.86}]}}}, "second_code": {"method": "Our DFT code repeated the stable states in r²SCAN+rVV10 as single points on VASP's structures and spins, with its own PAW files and its own energies of the elements. It then searched each for a lower electronic state, with the spin free and the atoms held. The structures, the band edges, any change in a larger supercell and any hydrogen-like estimate are taken from the first calculation, so those aren't checked.", "formation_energy_from_the_elements_in_mid_gap": {"VASP_eV": -4.05, "dft_eV": -4.08, "difference_as_percent": -0.7}, "search_by_charge": {"+1": "It found no state more than 0.05 eV lower."}}}, "HSE06": {"method": {"name": "HSE06 supercell at one k-point, with the atoms relaxed from where r²SCAN+rVV10 left them after a search in PBEsol, and corrected for its size, with r²SCAN+rVV10's changes of energy in a larger supercell of 144 atoms at four k-points", "program": "Our DFT code, after the semilocal runs in VASP 6.6.1, with our own scripts for the search, the relaxations and the size correction", "known_error": "Levels of a 4f shell weren't checked against measurement. In r²SCAN, Eu's lay 1.1 and 2.9 eV nearer the valence band, in two crystals, than an empirical model of spectra puts them."}, "values": {"host_band_gap_eV": 1.47, "stable_charges": [1, 0], "further_charges_may_be_stable": true, "transition_levels": [{"charges": "+1/0", "above_valence_band_eV": null, "below_conduction_band_eV": null}]}}, "DD-RSH-CAM": {"method": {"name": "DD-RSH-CAM supercell at one k-point, with the atoms relaxed from where r²SCAN+rVV10 left them after a search in PBEsol, and corrected for its size, with r²SCAN+rVV10's changes of energy in a larger supercell of 144 atoms at four k-points", "program": "Our DFT code, after the semilocal runs in VASP 6.6.1, with our own scripts for the search, the relaxations and the size correction", "known_error": "Levels of a 4f shell weren't checked against measurement. In r²SCAN, Eu's lay 1.1 and 2.9 eV nearer the valence band, in two crystals, than an empirical model of spectra puts them."}, "values": {"host_band_gap_eV": 1.41, "stable_charges": [1, 0], "further_charges_may_be_stable": true, "transition_levels": [{"charges": "+1/0", "above_valence_band_eV": null, "below_conduction_band_eV": null}]}}}, "agreement": "The functionals r²SCAN+rVV10, HSE06 and DD-RSH-CAM agree that this defect can turn positive (a donor level), and that it is stable at a charge of +1 and 0. A level counts here however deep it is, and needn't dope the crystal. Further charges may be stable in each. No level has a value in two of them. Levels that aren't settled in r²SCAN+rVV10, HSE06 and DD-RSH-CAM are left out of this comparison, and may differ more. These results aren't independent: the hybrids start from r²SCAN+rVV10's structures and spins, or from each other's, and try no other charge, and r²SCAN+rVV10 takes HSE06's band edges.", "formation_energy_from_the_elements_in_mid_gap": {"about": "The guest comes from its element at 0 K, and any atom that it replaces returns to its own, so no compound limits their chemical potentials. The Fermi level is in the middle of HSE06's gap, and each method has its own lowest charge there. The elements have r²SCAN's structures and magnetic orders in each method, but for weak moments and moves worth under 0.05 eV, and any change that r²SCAN found in a larger supercell is added in each. Unless it's noted otherwise, the r²SCAN and rev-vdW-DF2 values are VASP's, shifted by our DFT code's difference from it on single points in r²SCAN. The HSE06 value comes from the same code and supercells as its levels, with no dispersion forces. The rev-vdW-DF2 value comes from single points in VASP on r²SCAN's structures and spins, at each charge within 0.5 eV of the lowest in r²SCAN. HSE06's and rev-vdW-DF2's formation energies haven't been checked against measurements.", "r²SCAN+rVV10": {"program": "VASP, shifted towards our DFT code", "charge": 1, "energy_eV": -4.08}, "HSE06": {"no_value": "It isn't settled in this method."}, "rev-vdW-DF2": {"program": "VASP, shifted towards our DFT code", "charge": 1, "energy_eV": -3.11}, "agreement": {"on_the_sign": "they agree", "spread_eV": 0.97, "spread_as_percent_of_the_mean_size": 27}}, "explaining_quantities": {"about": "These are for the first supercell, and the charges that came out stable, except those whose energy is only an estimate. Each functional relaxes from the last one's structure, and stops once it's predicted to gain under 8 meV more (16 in r²SCAN, after its first step), so distances may be a few hundredths of an Å off its own minimum, or still the last one's. One k-point can split bonds that should be equal, by as much as 6% for a soft centre in a narrow gap, and so a splitting of that size doesn't show a real distortion. A guest's move off its site may be false too. Orbitals are Kohn–Sham ones at the supercell's one k-point, which misses the band edges, and count from that functional's own valence-band top with no correction for the cell's charge, so they aren't transition levels. The nearest atoms needn't all be bonded.", "host_band_edges_on_r²SCAN+rVV10's_structure_with_the_mean_potentials_aligned": {"r²SCAN+rVV10": {"valence_band_top_eV": 0.0, "conduction_band_bottom_eV": 1.1}, "HSE06": {"valence_band_top_eV": -0.16, "conduction_band_bottom_eV": 1.3}}, "host_static_permittivity_in_r²SCAN_principal_values": [17.0, 17.6, 21.9], "r²SCAN+rVV10": {"moments_and_shares": "within VASP's atomic spheres", "nearest_atoms_of_the_replaced_atom_Å": {"S": [2.44], "Se": [2.56, 2.58]}, "by_charge": {"+1": {"nearest_atoms_Å": {"S": [2.93, 3.11, 3.15], "Se": [2.97, 3.0, 3.09, 3.28], "Ge": [3.15, 3.17]}, "guest_off_its_site_Å": 0.65, "largest_move_of_a_host_atom_Å": 0.26, "the_cell's_moment_μB": 1, "moment_on_the_guest_μB": 0.99, "highest_filled_orbital": {"eV": 0.16, "percent_on_the_guest": 95}, "lowest_empty_orbital": {"eV": 1.12, "percent_on_the_guest": 90}}}}, "HSE06": {"moments_and_shares": "Hirshfeld's and Voronoi's, in our DFT code", "nearest_atoms_of_the_replaced_atom_Å": {"S": [2.43], "Se": [2.56, 2.56]}, "by_charge": {"+1": {"is_settled": false, "nearest_atoms_Å": {"S": [2.89, 3.11, 3.14], "Se": [2.97, 2.97, 3.1, 3.28], "Ge": [3.15, 3.17]}, "guest_off_its_site_Å": 0.66, "largest_move_of_a_host_atom_Å": 0.24, "the_cell's_moment_μB": 1, "moment_on_the_guest_μB": 1.01, "highest_filled_orbital": {"eV": -0.19, "percent_on_the_guest": 1}, "lowest_empty_orbital": {"eV": 1.59, "percent_on_the_guest": 2}}}}, "DD-RSH-CAM": {"moments_and_shares": "Hirshfeld's and Voronoi's, in our DFT code", "nearest_atoms_of_the_replaced_atom_Å": {"S": [2.44], "Se": [2.56, 2.57]}, "by_charge": {"+1": {"is_settled": false, "nearest_atoms_Å": {"S": [2.9, 3.11, 3.14], "Se": [2.98, 3.0, 3.11, 3.27], "Ge": [3.16, 3.18]}, "guest_off_its_site_Å": 0.65, "largest_move_of_a_host_atom_Å": 0.24, "the_cell's_moment_μB": 1, "moment_on_the_guest_μB": 1.02, "highest_filled_orbital": {"eV": -0.17, "percent_on_the_guest": 1}, "lowest_empty_orbital": {"eV": 1.55, "percent_on_the_guest": 2}}}}}, "structure": {"host": {"relaxed_in": "r²SCAN+rVV10", "relaxed_by": "our DFT code", "cell": {"a": 5.879, "b": 5.879, "c": 11.485, "alpha": 101.76, "beta": 102.22, "gamma": 100.71}, "sites": [["Ge", "2i", 0.1277, 0.246, 0.1248], ["Ge", "2i", 0.2418, 0.616, 0.6208], ["Ge", "2i", 0.2437, 0.8702, 0.3798], ["Ge", "2i", 0.3627, 0.2547, 0.8678], ["Se", "2i", 0.2075, 0.697, 0.1512], ["Se", "2i", 0.2975, 0.8064, 0.8498], ["Se", "2i", 0.3033, 0.2989, 0.3545], ["S", "2i", 0.1889, 0.2112, 0.6502]], "starting_structure": "an ordered model of a disordered alloy, made by putting other elements into a structure from the Materials Project or the Crystallography Open Database and relaxing it with the learned potential PET-OMat"}, "defect_in_r²SCAN+rVV10": {"supercell_vectors_Å": [[-11.759, 0.017, -0.021], [3.539, -2.952, -10.849], [-3.71, -11.548, 0.007]], "the_16_nearest_atoms_from_the_guest_by_charge_Å": {"+1": [["S", -2.84, -0.19, -0.67], ["Se", -0.37, 2.87, -0.69], ["Se", 0.08, -0.07, -3.0], ["Se", 0.62, -2.91, -0.83], ["S", 3.0, -0.1, -0.83], ["S", -1.63, 1.32, 2.34], ["Ge", -0.85, -1.98, 2.3], ["Ge", 1.8, 1.2, 2.32], ["Se", 1.72, -1.41, 2.41], ["Ge", -2.78, -2.58, -0.46], ["Ge", 2.11, 3.31, -0.46], ["Ge", 3.14, -2.52, -0.48], ["Ge", 2.58, 0.27, -3.25], ["Ge", 0.15, -2.57, -3.38], ["Ge", -3.22, 0.18, -3.03], ["Ge", -0.83, 3.11, -3.2]]}}}, "notes": {"on all the methods": ["Charges from +2 to 0 were calculated, in a supercell of 64 atoms whose images lie 11.8 Å apart. There, at one mean-value k-point, away from Γ, VASP relaxed 61 defect structures with PBEsol, and then, with r²SCAN+rVV10, the best at each charge that the defect held. A relaxation stops, often at its first step in the second functional, once it is predicted to gain under 4 meV more in the first or 8 meV in the second (16 after its first step), and that gain is counted. One that runs out of steps may have up to 50 meV left. The size correction (after Kumagai and Oba) uses a static permittivity of 17 to 22 by axis. Of the structures in PBEsol, 16 began from random distortions on the reported site, at charges of +2 and +1. Where PBEsol left other forms near the best there, the lowest few were relaxed in r²SCAN+rVV10 too. That stage found no clearly lower state that is counted. Each of three sites of Ge had its own search through the charges. The numbers here are for the site Ge3, on which the defect costs least in PBEsol at a charge of +2. Of the four sites that Ge has, only three were calculated.", "The levels on the other sites are only for information, and are from r²SCAN+rVV10's energies in the first supercell, counted from HSE06's valence-band top. On Ge2 it costs as much in mid-gap, and has (+1/0) not settled. On Ge1 it costs 0.03 eV more in mid-gap, and has (+1/0) not settled. So a lower state on another site may have been missed.", "Only the nearest neighbours are listed, so longer bonds may be left out.", "An element's sites are numbered in the order in which the structure lists them.", "Every value leaves out spin–orbit coupling, which in r²SCAN+rVV10 hardly changes the host's gap.", "The host was relaxed with its symmetry kept. On a coarser k-mesh that both codes took, VASP's gap with the supercell's PAW files differs from our DFT code's in HSE06 by −0.006 eV (−0.4%), and in DD-RSH-CAM by +0.026 eV (+1.8%).", "DD-RSH-CAM's share of exact exchange comes from the electronic permittivity in r²SCAN, and wasn't made self-consistent. Fitted to the screening in the random-phase approximation on r²SCAN's bands, its inverse range is 1.24 Å⁻¹.", "The search can still miss a lower structure. In 91 settled defects of a random sample, twelve further random starting structures at each charge that they held lowered the least energy at some Fermi level by over 0.1 eV in 11, in r²SCAN's first supercell. The median of those falls was 0.4 eV (17% of the gap), and the largest 1.9 eV. Counting unstable charges too, 27 of 424 states fell by over 0.1 eV. This record's values include no such further random structures.", "To scale any error here, 0.1 eV is 6.9% of this crystal's gap in HSE06. The tests and other runs of ours that the methods' notes cite mostly used earlier builds of the programs."], "on r²SCAN+rVV10": ["Aligned by the mean electrostatic potential, HSE06's valence-band top lies 0.16 eV below r²SCAN+rVV10's, and its conduction-band bottom 0.19 eV above r²SCAN+rVV10's, whose gap is 1.10 eV with the supercell's settings. Unless it is said below, a deep level stays put while those edges move, so its depth changes by that edge's shift.", "With r²SCAN+rVV10, VASP also relaxed the states that are stable or nearly so in a larger supercell, of 144 atoms whose images lie 15.6 Å apart, and corrected them likewise. That changed their energies by −0.04 eV at +2 and −0.06 eV at +1. In that cell they and the perfect crystal were last relaxed with four k-points in place of one, which by itself changed their energies by up to 0.06 eV. The results include those changes, while the structures are the first cell's. Any other charge takes the change of the nearest one that was repeated. Counting from the valence-band top, the first cell alone gave (+1/0) not settled.", "The level (+1/0) isn't given: a further electron may well be held like the one before it, but this method can't show how deeply. It isn't known whether the defect can turn negative.", "At a charge of +1, with one unpaired electron and 96% of the atoms' spin on one Ce, it has 3 S at 2.93 to 3.15 Å, 4 Se at 2.97 to 3.28 Å and 2 Ge at 3.16 Å, where Ge had 1 S at 2.43 Å and 2 Se at 2.56 Å, and lies 0.7 Å off the site.", "Where Ce has a partly filled d or f shell, its levels are less sure, since r²SCAN misplaces such a shell. Spin–orbit coupling is left out, though it is strong in the f shell of Ce.", "These further numbers aren't settled. A state at a charge of 0 isn't counted, since some of the charge is in a band. If it is counted, then by r²SCAN+rVV10's own states, at +2, +1 and 0, (+1/0) lies 0.01 eV below the conduction-band bottom. A carrier in a wide orbital is counted from its band edge there, and moves with it from r²SCAN to HSE06. The energy of so spread an electron depends on the cell. At its one k-point, the perfect crystal's lowest empty level lies 0.13 eV above the conduction-band bottom.", "These numbers aren't settled, and are only for information. With the Fermi level at the valence-band top, the formation energy came out at −3.36 eV or less at a charge of 0. A bound isn't a run's energy, but that of the next charge with a weakly bound carrier added.", "The supercell's shape and volume were held, and the strain around this Ce reaches its images, so the formation energies may be too high or too low.", "The formation energies count from the elements at 0 K, and not from a real growth, since a compound that limits that is held out so that predictions can be checked on it. So they don't tell how readily the defect forms, and may be below zero."], "on HSE06": ["Our DFT code then relaxed the perfect cell and three of the defect's structures in HSE06, on the same lattice but without dispersion forces. The perfect cell's atoms moved by up to 0.02 Å, which gained 0.02 eV, and the defect's structures were given the same moves beforehand. The valence-band top and the gap of 1.47 eV are HSE06's by our DFT code for the crystal's own cell, whose atoms were relaxed likewise, but on a k-mesh and with its symmetry kept. That widened the gap by 0.01 eV.", "At each structure's end our DFT code searched for a lower electronic state, with the net spin free. The atoms were held in that search, so it can miss a state that is lower only once they have moved. At a charge of +2 it found a state 0.47 eV lower, with a net moment of 2.0 μB, which isn't counted, since a carrier is in a band or a wide orbital there, which gains too much by exchange with itself in so small a cell.", "With r²SCAN+rVV10, VASP also relaxed the states that are stable or nearly so in a larger supercell, of 144 atoms whose images lie 15.6 Å apart, and corrected them likewise. That changed their energies by −0.04 eV at +2 and −0.06 eV at +1. In that cell they and the perfect crystal were last relaxed with four k-points in place of one, which by itself changed their energies by up to 0.06 eV. HSE06 wasn't run in that cell, and its energies at those charges are given the same changes. Any other charge takes the change of the nearest one that was repeated.", "As the Fermi level rises through the gap, the defect's charge goes from +1 to 0. (+1/0) isn't settled: at a charge of 0, a further electron may well be held like the one before it, but this method can't show by how much. It isn't known whether the defect can turn negative.", "Counting from the valence-band top, the study from r²SCAN+rVV10's energies, in HSE06's gap of 1.46 eV on r²SCAN's structure, has (+1/0) not settled.", "At a charge of +1, with one unpaired electron and 98% of the atoms' spin on one Ce, it has 3 S at 2.89 to 3.14 Å, 4 Se at 2.97 to 3.28 Å and 2 Ge at 3.16 Å, where Ge had 1 S at 2.43 Å and 2 Se at 2.56 Å, and lies 0.7 Å off the site.", "In HSE06 some of the charge is in a band at a charge of 0, so that state is left out.", "The defect's own relaxation in HSE06 gained 0.05 eV at +2 and 0.02 eV at +1.", "Where Ce has a partly filled d or f shell, its levels are less sure, since its starting structures and spins come from semilocal functionals, and a hybrid too can misplace such a shell. Spin–orbit coupling is left out, though it is strong in the f shell of Ce.", "These further numbers aren't settled. A state at a charge of 0 isn't counted, since some of the charge is in a band. If it is counted, then by HSE06's own states, at +2, +1 and 0, (+1/0) lies 0.06 eV below the conduction-band bottom. The energy of so spread an electron depends on the cell. At its one k-point, the perfect crystal's lowest empty level lies 0.14 eV above the conduction-band bottom, and the electron gains up to 0.09 eV by exchange with itself."], "on DD-RSH-CAM": ["Our DFT code then relaxed the perfect cell and three of the defect's structures in DD-RSH-CAM, on the same lattice but without dispersion forces. The perfect cell's atoms moved by up to 0.02 Å, which gained 0.01 eV, and the defect's structures were given the same moves beforehand. The valence-band top and the gap of 1.41 eV are DD-RSH-CAM's by our DFT code for the crystal's own cell, whose atoms were relaxed likewise, but on a k-mesh and with its symmetry kept. That hardly changed the gap. DD-RSH-CAM's share of exact exchange falls from 100% at short range to 8% at long range, which is the inverse of the crystal's electronic permittivity, and is half way between at 0.4 Å.", "At each structure's end our DFT code searched for a lower electronic state, with the net spin free. The atoms were held in that search, so it can miss a state that is lower only once they have moved. At a charge of +2 it found a state 0.67 eV lower, with a net moment of 2.0 μB, which isn't counted, since a carrier is in a band or a wide orbital there, which gains too much by exchange with itself in so small a cell.", "With r²SCAN+rVV10, VASP also relaxed the states that are stable or nearly so in a larger supercell, of 144 atoms whose images lie 15.6 Å apart, and corrected them likewise. That changed their energies by −0.04 eV at +2 and −0.06 eV at +1. In that cell they and the perfect crystal were last relaxed with four k-points in place of one, which by itself changed their energies by up to 0.06 eV. DD-RSH-CAM wasn't run in that cell, and its energies at those charges are given the same changes. Any other charge takes the change of the nearest one that was repeated.", "As the Fermi level rises through the gap, the defect's charge goes from +1 to 0. (+1/0) isn't settled: at a charge of 0, a further electron may well be held like the one before it, but this method can't show by how much. It isn't known whether the defect can turn negative.", "Counting from the valence-band top, the study from r²SCAN+rVV10's energies, in HSE06's gap of 1.5 eV, has (+1/0) not settled.", "At a charge of +1, with one unpaired electron and 99% of the atoms' spin on one Ce, it has 3 S at 2.90 to 3.14 Å, 4 Se at 2.98 to 3.27 Å and 2 Ge at 3.17 Å, where Ge had 1 S at 2.43 Å and 2 Se at 2.56 Å, and lies 0.7 Å off the site.", "In DD-RSH-CAM some of the charge is in a band at a charge of 0, so that state is left out.", "The defect's own relaxation in DD-RSH-CAM gained 0.09 eV at +2 and 0.02 eV at +1.", "Where Ce has a partly filled d or f shell, its levels are less sure, since its starting structures and spins come from semilocal functionals, and a hybrid too can misplace such a shell. Spin–orbit coupling is left out, though it is strong in the f shell of Ce.", "These further numbers aren't settled. A state at a charge of 0 isn't counted, since some of the charge is in a band. If it is counted, then by DD-RSH-CAM's own states, at +2, +1 and 0, (+1/0) lies 0.09 eV below the conduction-band bottom. The energy of so spread an electron depends on the cell. At its one k-point, the perfect crystal's lowest empty level lies 0.14 eV above the conduction-band bottom, and the electron gains up to 0.13 eV by exchange with itself."]}, "run_times": ["HSE06 single point, with a search for lower states, in our DFT code (64 atoms): 206 s on 8 vCPUs (AMD EPYC).", "HSE06 relaxation, with a search for lower states, in our DFT code, 4 runs (64 atoms): 131 to 7,266 s each on 8 vCPUs (AMD EPYC, Intel Xeon).", "HSE06 band edges of the host in our DFT code (16 atoms): 18 s on 16 vCPUs (AMD EPYC).", "HSE06 relaxation of the host's own cell in our DFT code (16 atoms): 236 s on 8 vCPUs (Intel Xeon).", "HSE06 band edges of the host in our DFT code (16 atoms): 35 s on 8 vCPUs (AMD EPYC).", "DD-RSH-CAM single point, with a search for lower states, in our DFT code (64 atoms): 311 s on 8 vCPUs (AMD EPYC).", "DD-RSH-CAM relaxation, with a search for lower states, in our DFT code, 4 runs (64 atoms): 286 to 3,762 s each on 8 vCPUs (AMD EPYC).", "DD-RSH-CAM band edges of the host in our DFT code (16 atoms): 32 s on 16 vCPUs (AMD EPYC).", "DD-RSH-CAM relaxation of the host's own cell in our DFT code (16 atoms): 495 s on 8 vCPUs (Intel Xeon).", "DD-RSH-CAM band edges of the host in our DFT code (16 atoms): 177 s on 8 vCPUs (Intel Xeon).", "HSE06 single point of a reference in our DFT code, 2 runs (1 to 2 atoms): 15 to 16 s each on 8 vCPUs (AMD EPYC).", "r²SCAN+rVV10 single point, with a search for lower states, in our DFT code, 2 runs (64 atoms): 227 to 718 s each on 8 vCPUs (Intel Xeon).", "r²SCAN+rVV10 single point of a reference in our DFT code, 2 runs (1 to 2 atoms): 3 to 4 s each on 8 vCPUs (AMD EPYC)."]}